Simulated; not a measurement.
{"formula": "Ca28Ga11", "space_group": "Imm2", "property": "relaxed structure and formation energy", "method": {"name": "r²SCAN", "program": "dft", "known_error": "On alloys and other crystals with few anions or none in our tests, it missed measured formation enthalpies by 0.05 eV per atom and volumes by 1.5% on average. Its competing phases and elements may have used one too. Put on one zero, their energies agreed within 0.13 meV per atom in nine of ten, but about one magnetic run in fifty ended in another state."}, "notes": ["A learned potential took the relaxation's first steps, and DFT finished it. No distortion of lower symmetry was looked for, except any that an order of spins or orbitals brings, so the crystal may be unstable against one.", "The hull is built from a list of measured and predicted phases of these elements, in the same method. Most of those were relaxed by a learned potential and then loosely by DFT, which in a few left the potential's cell as it was.", "The states at the Fermi level are averaged over about 0.1 eV.", "A label such as Ca1 counts that element's sites, in the structure's order.", "The formation energy is relative to fcc Ca and α-Ga.", "Our list of phases has no other structure of this formula, so none was compared."], "caution": "Some of these results are doubtful; see the notes after them.", "structure": {"cell": {"a": 5.285, "b": 61.125, "c": 7.4}, "sites": [["Ca", "2a", 0, 0, 0], ["Ca", "2b", 0, 0.5, 0.1863], ["Ca", "4d", 0, 0.0434, 0.6151], ["Ca", "4d", 0, 0.0597, 0.0693], ["Ca", "4d", 0, 0.1174, 0.7683], ["Ca", "4d", 0, 0.137, 0.2132], ["Ca", "4d", 0, 0.1759, 0.8311], ["Ca", "4d", 0, 0.224, 0.2207], ["Ca", "4d", 0, 0.2379, 0.756], ["Ca", "4d", 0, 0.2941, 0.0771], ["Ca", "4d", 0, 0.3177, 0.6462], ["Ca", "4d", 0, 0.3528, 0.0339], ["Ca", "4d", 0, 0.4034, 0.6569], ["Ca", "4d", 0, 0.4172, 0.1283], ["Ca", "4d", 0, 0.4704, 0.7802], ["Ga", "2a", 0, 0, 0.4082], ["Ga", "4d", 0, 0.0908, 0.4034], ["Ga", "4d", 0, 0.18, 0.4236], ["Ga", "4d", 0, 0.273, 0.4595], ["Ga", "4d", 0, 0.3605, 0.4389], ["Ga", "4d", 0, 0.4567, 0.3837]], "relaxed_in": "r²SCAN", "before_relaxation": {"source": "a calculated one from the Materials Project", "space_group": "Imm2", "cell": {"a": 5.297, "b": 61.123, "c": 7.409}, "sites": [["Ca", "2a", 0, 0, 0], ["Ca", "2b", 0, 0.5, 0.1856], ["Ca", "4d", 0, 0.0435, 0.6134], ["Ca", "4d", 0, 0.0599, 0.0667], ["Ca", "4d", 0, 0.1174, 0.7635], ["Ca", "4d", 0, 0.1371, 0.2063], ["Ca", "4d", 0, 0.1761, 0.8226], ["Ca", "4d", 0, 0.2241, 0.2104], ["Ca", "4d", 0, 0.2378, 0.745], ["Ca", "4d", 0, 0.294, 0.0664], ["Ca", "4d", 0, 0.3178, 0.6379], ["Ca", "4d", 0, 0.353, 0.0269], ["Ca", "4d", 0, 0.4034, 0.654], ["Ca", "4d", 0, 0.4171, 0.126], ["Ca", "4d", 0, 0.4702, 0.7797], ["Ga", "2a", 0, 0, 0.4073], ["Ga", "4d", 0, 0.0909, 0.3999], ["Ga", "4d", 0, 0.1801, 0.4154], ["Ga", "4d", 0, 0.273, 0.4493], ["Ga", "4d", 0, 0.3607, 0.4318], ["Ga", "4d", 0, 0.4566, 0.3827]]}}, "values": {"formation_energy_eV_per_atom": -0.363, "energy_above_hull_meV_per_atom": 0, "cohesive_energy_eV_per_atom": 2.66, "band_gap_eV": 0.0, "states_at_fermi_level_per_eV_per_atom": 0.16, "unenhanced_sommerfeld_coefficient_mJ_per_K2_per_mol_of_atoms": 0.39, "density_g_per_cm3": 2.62, "volume_Å3_per_atom": 30.65, "magnetic_order": "ferromagnetic", "kind_of_order_is_decided_in_this_method": false, "net_moment_μB_per_formula_unit": 0.77, "dimensions_of_bonding": 3, "is_polar": true, "nearest_neighbours_Å": {"Ca–Ga": 3.02}, "neighbours": {"Ca1": "5 Ga (1 at 3.02 and 4 at 3.84 Å) and 10 Ca at 3.52 to 3.89 Å", "Ca2": "4 Ga (2 at 3.02 and 2 at 3.35 Å) and 8 Ca (2 at 3.51, 2 at 3.52 and 4 at 3.78 Å) [distorted cuboctahedron]", "Ca3": "4 Ga (1 at 3.06, 1 at 3.29 and 2 at 3.31 Å) and 8 Ca at 3.51 to 3.89 Å", "Ca4": "3 Ga (1 at 3.12 and 2 at 3.14 Å) and 6 Ca at 3.51 to 3.69 Å", "Ca5": "3 Ga (1 at 3.15 and 2 at 3.22 Å) and 6 Ca at 3.50 to 3.65 Å", "Ca6 and Ca11": "4 Ga at 3.03 to 3.35 Å and 6 Ca at 3.50 to 3.71 Å", "Ca7": "3 Ga (1 at 3.03 and 2 at 3.55 Å) and 9 Ca at 3.55 to 3.86 Å", "Ca8": "4 Ga (1 at 3.08, 2 at 3.28 and 1 at 3.48 Å) and 7 Ca at 3.53 to 3.89 Å", "Ca9": "3 Ga (1 at 3.07 and 2 at 3.11 Å) and 6 Ca (2 at 3.53, 3 at 3.54 and 1 at 3.83 Å)", "Ca10 and Ca15": "3 Ga at 3.05 to 3.34 Å and 8 Ca at 3.50 to 3.89 Å", "Ca12": "3 Ga (1 at 3.03 and 2 at 3.42 Å) and 8 Ca at 3.58 to 3.86 Å", "Ca13": "4 Ga (1 at 3.08, 2 at 3.23 and 1 at 3.83 Å) and 5 Ca (2 at 3.53, 1 at 3.59 and 2 at 3.64 Å)", "Ca14": "3 Ga (1 at 3.07 and 2 at 3.16 Å) and 5 Ca (2 at 3.54, 2 at 3.58 and 1 at 3.59 Å)", "Ga1, Ga3 and Ga5": "9 Ca at 3.02 to 3.55 Å", "Ga2 and Ga4": "8 Ca at 3.06 to 3.48 Å [distorted cube]", "Ga6": "10 Ca (7 at 3.02 to 3.31 and 3 at 3.83 to 3.84 Å)"}, "lowest_mixture_of_other_formulas": [{"formula": "Ca8Ga3", "space_group": "P-1", "share_of_atoms": 0.909, "formation_energy_eV_per_atom": -0.336, "structure_is_by_analogy": true}, {"formula": "Ca5Ga3", "space_group": "I4/mcm", "share_of_atoms": 0.091, "formation_energy_eV_per_atom": -0.435, "structure_is_from": "the Materials Project"}], "energy_above_that_mixture_meV_per_atom": -18}, "notes_on_the_results": {"notes": ["The relaxed crystal is itself among the listed phases, one from the Materials Project, and the Materials Project or the COD lists a sample in its space group.", "The magnetic order is undecided, since no order with opposed spins was tried. DFT often gives a metal weak moments that the real one lacks, so this one's may not be real."]}, "run_times": {"relaxation_and_ground_state": ["The learned potential PET-MAD, first guess at the structure, which DFT may not use (39 atoms): 13 s on 4 vCPUs (AMD EPYC).", "r²SCAN single point, 6 runs (39 atoms): from 38 s (49 k-points, light settings) to 10 min (120 k-points, spin-polarised) on 16 vCPUs (AMD EPYC), summing to 21 min.", "r²SCAN relaxation (39 atoms, 49 k-points, spin-polarised, 4 steps): 6.6 min on 16 vCPUs (AMD EPYC).", "r²SCAN single point with band energies (39 atoms, 120 k-points, bands at 69 k-points, spin-polarised): 9.9 min on 16 vCPUs (AMD EPYC).", "Together these used 10 vCPU-hours."]}}